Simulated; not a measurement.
{"formula": "C6H4F8N2P4", "space_group": "P-1", "property": "electric field gradients and quadrupole couplings", "method": {"name": "r²SCAN+rVV10", "program": "dft", "known_error": "In our tests on 74 crystals, 83 quadrupole couplings of various elements lay typically 10% from the measured ones, and within 25% four times in five, though small ones can be far off."}, "notes": ["The gradients are for atoms at rest. Vzz is the tensor's principal value of largest size. A coupling is the size of eQVzz/h, for the isotope's tabulated quadrupole moment Q (Stone, IAEA, INDC(NDS)-0833, 2021). A site's number counts its element's sites in the structure's order.", "Our tests had no ²H, and no ¹⁴N in a molecule. Where water or a CH₃, NH₃ or NH₄ group turns, a measured coupling is an average, and can be far smaller.", "The remaining notes are on the crystal's structure and ground state.", "In a crystal of molecules, the gap in r²SCAN+rVV10 was typically 35 to 45% narrower than by G₀W₀ in our tests."], "values": {"sites": {"C1": {"Vzz_1e21_V_per_m2": 2.82, "asymmetry": 0.14}, "C2": {"Vzz_1e21_V_per_m2": -3.02, "asymmetry": 0.42}, "C3": {"Vzz_1e21_V_per_m2": 2.96, "asymmetry": 0.14}, "C4": {"Vzz_1e21_V_per_m2": 2.98, "asymmetry": 0.15}, "C5": {"Vzz_1e21_V_per_m2": -3.06, "asymmetry": 0.47}, "C6": {"Vzz_1e21_V_per_m2": 2.85, "asymmetry": 0.14}, "H1": {"Vzz_1e21_V_per_m2": 2.86, "asymmetry": 0.07, "isotope": "2H", "quadrupole_coupling_size_MHz": 0.198, "highest_NQR_line_MHz": 0.152}, "H2": {"Vzz_1e21_V_per_m2": 2.9, "asymmetry": 0.07, "isotope": "2H", "quadrupole_coupling_size_MHz": 0.2, "highest_NQR_line_MHz": 0.154}, "H3": {"Vzz_1e21_V_per_m2": 2.89, "asymmetry": 0.07, "isotope": "2H", "quadrupole_coupling_size_MHz": 0.199, "highest_NQR_line_MHz": 0.153}, "H4": {"Vzz_1e21_V_per_m2": 2.88, "asymmetry": 0.07, "isotope": "2H", "quadrupole_coupling_size_MHz": 0.199, "highest_NQR_line_MHz": 0.153}, "P1": {"Vzz_1e21_V_per_m2": -16.9, "asymmetry": 0.26}, "P2": {"Vzz_1e21_V_per_m2": -16.8, "asymmetry": 0.24}, "P3": {"Vzz_1e21_V_per_m2": -16.8, "asymmetry": 0.24}, "P4": {"Vzz_1e21_V_per_m2": -16.8, "asymmetry": 0.25}, "N1": {"Vzz_1e21_V_per_m2": -7.48, "asymmetry": 0.43, "Vzz_axis": "at 88° to its shortest bond (to C)", "isotope": "14N", "quadrupole_coupling_size_MHz": 3.7, "highest_NQR_line_MHz": 3.17}, "N2": {"Vzz_1e21_V_per_m2": -7.39, "asymmetry": 0.41, "Vzz_axis": "at 90° to its shortest bond (to C)", "isotope": "14N", "quadrupole_coupling_size_MHz": 3.65, "highest_NQR_line_MHz": 3.11}, "F1": {"Vzz_1e21_V_per_m2": 16.1, "asymmetry": 0.11}, "F2": {"Vzz_1e21_V_per_m2": 16.2, "asymmetry": 0.05}, "F3": {"Vzz_1e21_V_per_m2": 16.8, "asymmetry": 0.08}, "F4": {"Vzz_1e21_V_per_m2": 16.7, "asymmetry": 0.08}, "F5": {"Vzz_1e21_V_per_m2": 16.0, "asymmetry": 0.1}, "F6": {"Vzz_1e21_V_per_m2": 16.5, "asymmetry": 0.08}, "F7": {"Vzz_1e21_V_per_m2": 16.8, "asymmetry": 0.08}, "F8": {"Vzz_1e21_V_per_m2": 16.4, "asymmetry": 0.1}}}, "structure": {"cell": {"a": 7.28, "b": 8.64, "c": 10.063, "alpha": 83.9, "beta": 87.26, "gamma": 88.91}, "sites": [["C", "2i", 0.0126, 0.1389, 0.059], ["C", "2i", 0.1158, 0.876, 0.0366], ["C", "2i", 0.1284, 0.0137, 0.0955], ["C", "2i", 0.3325, 0.49, 0.5736], ["C", "2i", 0.4085, 0.3609, 0.5189], ["C", "2i", 0.4243, 0.6303, 0.5541], ["H", "2i", 0.0223, 0.2473, 0.1032], ["H", "2i", 0.231, 0.0219, 0.1681], ["H", "2i", 0.2034, 0.4802, 0.6312], ["H", "2i", 0.3674, 0.7319, 0.5964], ["P", "2i", 0.1569, 0.1786, 0.4196], ["P", "2i", 0.2052, 0.6223, 0.2128], ["P", "2i", 0.3336, 0.0791, 0.6648], ["P", "2i", 0.4277, 0.7109, 0.9743], ["N", "2i", 0.2425, 0.7508, 0.0751], ["N", "2i", 0.3089, 0.2168, 0.534], ["F", "2i", 0.0151, 0.551, 0.1768], ["F", "2i", 0.0346, 0.3335, 0.4156], ["F", "2i", 0.1119, 0.7383, 0.3096], ["F", "2i", 0.2771, 0.2363, 0.2873], ["F", "2i", 0.3266, 0.6681, 0.8464], ["F", "2i", 0.3142, 0.1844, 0.7848], ["F", "2i", 0.4697, 0.885, 0.9145], ["F", "2i", 0.4463, 0.9278, 0.3379]], "relaxed_in": "r²SCAN+rVV10", "starting_structure": "a measured one from the Crystallography Open Database"}, "ground_state": {"method": "r²SCAN+rVV10", "program": "dft", "energy_above_hull_meV_per_atom": 216, "magnetic_order": "none"}, "notes_on_the_results": {"notes": ["By Löwdin's projections, N1's p orbital along the axis of Vzz holds 1.68 electrons, and the two across it 1.29 each on average; N2's p orbital along the axis of Vzz holds 1.68 electrons, and the two across it 1.29 each on average. These counts move charge from anions to cations, so they compare only between sites with like neighbours, and to about 0.03 electron. In our tests such counts followed large changes of a gradient, but not always those of about 10%.", "The remaining notes are on the crystal's structure and ground state.", "Its volume ends 7% smaller than in the measured structure from which it began. The calculation leaves out thermal and zero-point expansion."]}, "run_times": {"this_property": ["r²SCAN+rVV10 single point with electric field gradients (48 atoms, 72 k-points): 19 s on 16 vCPUs (AMD EPYC).", "r²SCAN+rVV10 single point (48 atoms, 72 k-points): 62 s on 16 vCPUs (Intel Xeon).", "Together these used 22 vCPU-minutes."]}}